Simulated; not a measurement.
{"formula": "PdAu2F8", "space_group": "P2_1/c", "property": "lattice thermal conductivity", "of": {"temperature_K": 600}, "method": {"name": "the phonons' Boltzmann equation with three-phonon, four-phonon and isotope scattering but none by spins, and wave-like tunnelling between branches, on forces from r²SCAN", "program": "The DFT code, phono3py 4.13 and FourPhonon 1.3, with our own scripts for the force constants", "known_error": "In our test of r²SCAN near 300 K on 7 crystals with such strongly damped phonons, it was typically a factor of 1.4 from the measured value, and mostly too low. None of those was a metal or a magnet, or held hydrogen."}, "notes": ["The conductivity is a mean over directions, for the perfect lattice as it is at 0 K, whether or not that survives to this temperature.", "The force constants were fitted to the forces in 70 randomly displaced supercells, with Born charges found by perturbation theory with PBEsol+U, on the crystal as relaxed in that, with a U of 3.5 eV on Pd.", "The forces are those of the antiferromagnetic state that was calculated, at 0 K. Heat that the spins carry is left out, and so is their scattering of phonons. That scattering would lower the lattice's part, above all where the spins are disordered. In our test at 300 K, MnF₂, MnO and MnTe, and NiO and Fe₂O₃ with a U, came out at 0.7 to 1.4 times their measured conductivities, but Cr₂O₃ at 3.4 times.", "The strongest bonds set the cubic forces' share, which says little of a loosely held atom.", "The carriers' medians are weighted by the heat that each mode carries, and that of the free path needn't be the product of the other two. These medians follow whichever modes still carry the heat, so more scattering can raise them.", "The carriers' speed along a direction is only its part that way, and the figures that name no direction are of the mean.", "Branches are counted from the lowest at each wavevector.", "The phonons' mesh has 315 wavevectors, and a listed mode's share of the heat is that of all its equivalent wavevectors together. The modes nearest Γ also stand for the longer waves that the mesh misses, so their shares, and those of the lowest frequencies, depend on the mesh. The four-phonon rates are sampled at random, so the lifetime and share of a mode that is scattered mostly that way can be far off.", "Tunnelling between branches is in the conductivity, and is left out of the shares of the heat and of the medians.", "The grains' walls are taken to scatter every phonon. The values by axis within one grain have the bulk crystal's tunnelling.", "An element's sites are numbered in the order in which the structure lists them.", "The heat capacity and the diffusivity too are the vibrations' alone.", "Wavevectors q are in the reciprocal axes of the conventional cell.", "The values leave out spin–orbit coupling.", "The remaining notes are on the crystal's structure and ground state.", "r²SCAN can choose the wrong magnetic order, or give one to a crystal that really has none."], "caution": "Some of these results are doubtful; see the notes after them.", "values": {"conductivity_W_per_m_K": 1.1, "conductivity_by_axis_W_per_m_K": {"a": 0.53, "b": 1.3, "c": 1.1}, "principal_conductivities_W_per_m_K": [0.53, 1.3, 1.5], "isotopically_pure_conductivity_W_per_m_K": 1.1, "conductivity_in_100_nm_grains_W_per_m_K": 1.0, "conductivity_by_axis_within_one_100_nm_grain_W_per_m_K": {"a": 0.49, "b": 1.2, "c": 0.97}, "frequency_below_which_heat_is_carried_in_100_nm_grains_cm-1": {"50%": 37, "90%": 119}, "percent_of_heat_by_the_lowest_three_branches_in_100_nm_grains": 60, "lattice_thermal_diffusivity_mm2_per_s": 0.41, "isochoric_heat_capacity_MJ_per_m3_K": 2.75, "heat_carriers": {"median_free_path_nm": 7.4, "median_speed_km_per_s": 1.5, "median_lifetime_ps": 4.7, "percent_of_heat_capacity_that_carries_half_the_heat": 1.3}, "heat_carriers_along_the_best_direction": {"median_speed_km_per_s": 1.2, "median_lifetime_ps": 4.5, "percent_of_heat_capacity_that_carries_half_the_heat": 0.99}, "heat_carriers_along_the_worst_direction": {"median_speed_km_per_s": 0.83, "median_lifetime_ps": 4.8, "percent_of_heat_capacity_that_carries_half_the_heat": 0.66}, "frequency_below_which_heat_is_carried_cm-1": {"50%": 34, "90%": 110}, "percent_of_heat_by_frequency_cm-1": {"0 to 20": 23, "20 to 40": 36, "40 to 60": 22, "60 to 80": 6, "80 to 100": 2, "100 to 120": 2, "120 to 140": 1, "140 to 160": 2, "160 to 180": 2, "over 180": 4}, "percent_of_heat_by_branch": {"1": 26, "2": 21, "3": 17, "4": 8, "5": 7, "6": 3, "7 to 66": 19}, "modes_that_carry_the_most_heat": [{"branch": 3, "at": "q = (0, 1/5, 0)", "equivalent_wavevectors": 2, "frequency_cm-1": 21, "speed_km_per_s": 3.2, "lifetime_ps": 17, "percent_of_heat": 2.7}, {"branch": 3, "at": "q = (1/9, 1/5, −5/63)", "equivalent_wavevectors": 4, "frequency_cm-1": 26, "speed_km_per_s": 2.8, "lifetime_ps": 10, "percent_of_heat": 2.7}, {"branch": 1, "at": "q = (1/9, 0, −5/63)", "equivalent_wavevectors": 2, "frequency_cm-1": 8, "speed_km_per_s": 2.0, "lifetime_ps": 24, "percent_of_heat": 2.0}, {"branch": 2, "at": "q = (0, 0, 1/7)", "equivalent_wavevectors": 2, "frequency_cm-1": 15, "speed_km_per_s": 1.8, "lifetime_ps": 23, "percent_of_heat": 1.8}, {"branch": 1, "at": "q = (1/9, 1/5, −2/9)", "equivalent_wavevectors": 4, "frequency_cm-1": 16, "speed_km_per_s": 1.6, "lifetime_ps": 18, "percent_of_heat": 1.6}, {"branch": 2, "at": "q = (0, 1/5, 1/7)", "equivalent_wavevectors": 4, "frequency_cm-1": 18, "speed_km_per_s": 1.7, "lifetime_ps": 16, "percent_of_heat": 1.6}, {"branch": 2, "at": "q = (0, 1/5, 0)", "equivalent_wavevectors": 2, "frequency_cm-1": 11, "speed_km_per_s": 1.8, "lifetime_ps": 28, "percent_of_heat": 1.4}, {"branch": 3, "at": "q = (0, 0, 1/7)", "equivalent_wavevectors": 2, "frequency_cm-1": 24, "speed_km_per_s": 2.3, "lifetime_ps": 11, "percent_of_heat": 1.4}], "heat_capacity_weighted_anharmonic_linewidth_percent_of_frequency": 6.6, "that_linewidth_without_four_phonon_scattering_percent": 4.2, "cubic_forces_at_classical_thermal_displacements_percent_of_harmonic": 25, "four_phonon_percent_of_heat_carrying_phonons_scattering": 23, "tunnelling_percent_of_conductivity": 32}, "structure": {"cell": {"a": 5.193, "b": 10.935, "c": 7.656, "beta": 133.37}, "sites": [["Pd", "2a", 0, 0, 0], ["Au", "4e", 0.2522, 0.186, 0.5172], ["F", "4e", 0.0662, 0.6027, 0.2943], ["F", "4e", 0.0681, 0.1553, 0.857], ["F", "4e", 0.4424, 0.0284, 0.6785], ["F", "4e", 0.455, 0.7293, 0.182]], "relaxed_in": "r²SCAN", "starting_structure": "a measured one from the Crystallography Open Database"}, "ground_state": {"method": "r²SCAN", "program": "dft", "energy_above_hull_meV_per_atom": 0, "magnetic_order": "antiferromagnetic"}, "notes_on_the_results": {"notes": ["The direction of the lowest principal value lies 1° from a.", "The conductivity would be 24% higher without four-phonon scattering, and unchanged in the relaxation-time approximation.", "Our own correction for the longest sound waves, which phono3py's mesh samples poorly, gives 8% of the conductivity.", "Tunnelling isn't calculated again for the mean values without four-phonon scattering, with one isotope of each element and in grains, but is held at 0.36 W/(m K).", "By the fitted force constants, the lowest optical mode at Γ is 31 cm⁻¹, with 73% of its kinetic energy on Au and 27% on F (11% on F2); and the lowest mode of the waves that double the cell, at q = (0, 1/2, 0), is 22 cm⁻¹, moving the atoms mostly along a, with 61% of its kinetic energy on Au, 26% on F and 13% on Pd. Under 40 cm⁻¹ the fit can be off by tens of cm⁻¹, and can hide a weak instability.", "At 600 K its phonons are strongly damped. Heat then also shifts their frequencies, which is left out, and can change the value by a third or more.", "A separate calculation of its harmonic spectrum, by frozen waves, found no imaginary mode at its own wavevectors.", "The remaining notes are on the crystal's structure and ground state.", "Without a U, the gap in r²SCAN of a compound with moments on an open d shell can be several times too narrow."]}, "run_times": {"this_property": ["Drawing of randomly displaced supercells: 2 s on 4 vCPUs (Intel Xeon).", "r²SCAN single point, 74 runs (spin-polarised): from 27 s (66 atoms, 8 k-points) to 2.0 min (110 atoms, 2×2×2 k-mesh) on 16 vCPUs (AMD EPYC), summing to 85 min.", "PBEsol+U single point (22 atoms, 36 k-points, spin-polarised): 25 s on 4 vCPUs (AMD EPYC).", "PBEsol+U single point (22 atoms, 128 k-points, spin-polarised): 22 s on 16 vCPUs (AMD EPYC).", "PBEsol+U relaxation (22 atoms, 36 k-points, spin-polarised, 7 steps): 21 s on 16 vCPUs (AMD EPYC).", "PBEsol+U single point with band energies, 3 runs (22 atoms, 128 k-points, spin-polarised): from 28 s (bands at 15 k-points) to 49 s (bands at 139 k-points) on 16 vCPUs (AMD EPYC), summing to 1.9 min.", "PBEsol+U DFPT permittivity and Born charges with their ground state (22 atoms, 48 k-points, 192-point k-mesh for the field's response in a reduced basis, spin-polarised): 4.7 min on 32 vCPUs (AMD EPYC).", "phono3py and FourPhonon, phonon Boltzmann transport with three-phonon scattering and randomly sampled four-phonon processes, after a fit of force constants to given forces (22 atoms, 315 three-phonon q-points): 7.1 min on 16 vCPUs (AMD EPYC).", "Together these used 28 vCPU-hours."]}}